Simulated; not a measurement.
{"formula": "LiSbTeO6", "space_group": "P-31c", "property": "band gap", "method": {"name": "HSE06, without phonons or spin–orbit coupling, but for the values that name the coupling", "program": "dft", "known_error": "In our tests on crystals other than halides to which it gave 4 to 6 eV, HSE06 missed 14 measured band gaps by 0.4 eV on average, nearly always too narrow, and 28 edges of absorption by as much, either way."}, "notes": ["HSE06's band edges were sought on its k-mesh, at points where the ground state's bands lie at or near their edges, and where its own levels pointed to a narrower gap. So a place that symmetry doesn't fix is usually taken from those bands, and is only rough.", "The change that spin–orbit coupling makes to the gap is from HSE06 made self-consistent with it.", "Coordinates of k are in the reciprocal axes of the conventional cell."], "structure": {"cell": {"a": 5.179, "c": 9.464}, "sites": [["Li", "2b", 0, 0, 0], ["Sb", "2c", "1/3", "2/3", 0.25], ["Te", "2d", "2/3", "1/3", 0.25], ["O", "12i", 0.0086, 0.3693, 0.637]], "relaxed_in": "r²SCAN", "starting_structure": "a calculated one from the Alexandria database"}, "values": {"band_gap_eV": 4.33, "gap_type": "indirect", "valence_top_at": "near k = (0.66, −0.33, 0.41)", "conduction_bottom_at": "Γ", "least_direct_gap_eV": 4.54, "least_direct_gap_at": "Γ", "band_gap_with_spin_orbit_eV": 4.33, "least_direct_gap_with_spin_orbit_eV": 4.55}, "ground_state": {"method": "r²SCAN", "program": "dft", "energy_above_hull_meV_per_atom": 0, "band_gap_eV": 3.17, "band_gap_with_spin_orbit_eV": 3.18, "magnetic_order": "none"}, "run_times": {"this_property": ["HSE06 single point with band energies (18 atoms, 32 k-points, bands at 1 k-point): 14 s on 16 vCPUs (AMD EPYC).", "HSE06+SOC single point with band energies (18 atoms, 32 k-points, bands at 1 k-point): 1.9 min on 16 vCPUs (AMD EPYC).", "Together these used 34 vCPU-minutes."]}}